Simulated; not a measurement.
{"formula": "Sc2Ni9Al", "space_group": "P4/mmm", "property": "optical response and colour of a metal", "method": {"name": "r²SCAN", "program": "dft", "known_error": "In our tests on 21 metals, its reflectance near 633 nm missed the measured one by 4 percentage points in the median, but by 19 to 28 in copper, TiN and AuAl₂, and in an earlier test by 38 in VN."}, "notes": ["The spectrum is that of independent particles, without local fields or spin–orbit coupling. The free electrons' damping isn't calculated, but taken as 0.1 eV. The transitions between bands are smeared by 0.1 eV, and their lifetimes, which would smooth peaks and dips, are left out.", "A reflectance is a flat surface's at normal incidence, and the colour is that of its mirror reflection in daylight. They and ε are means over polarisations. The film is free-standing and has that mean ε, and the sunlight is AM1.5G. The sphere is far smaller than the wavelength, and a value for a range is a mean over photon energy.", "These are the figures of the magnetic order that is given, and can change much with that order. The plasma energy and colour can be far off if the moments are false.", "The lowest plasmon is taken as the first energy at which ε₁ rises through zero with an ε₂ under 2, or under 5 if that zero is sharp. The strongest peak of energy loss can lie far higher. Over 8 eV ε₁ often grazes zero, so the plasmon can be many eV wide, and another zero could have counted. Its energy hasn't been tested against measurement."], "caution": "The crystal's structure or ground state is in some doubt; see the notes after the results.", "values": {"unscreened_plasma_energy_of_free_electrons_eV": 3.26, "least_unscreened_plasma_energy_over_polarisations_eV": 2.86, "polarisation_of_plasmon_and_onset": "across c", "lowest_plasmon_eV": 13.61, "interband_onset_eV": null, "reflectance_percent": {"450 nm": 57, "550 nm": 62, "633 nm": 65, "650 nm": 64}, "permittivity_at_633_nm": {"ε1": -5.5, "ε2": 34}, "interband_ε2": {"0.5 eV": 47, "0.75 eV": 40, "1 eV": 36, "1.25 eV": 35, "1.5 eV": 37, "2 eV": 31, "3 eV": 15, "5 eV": 8.8}, "plasmonic_quality_−ε1/ε2_at_633_nm": 0.16, "colour_CIELAB": {"L*": 83, "a*": 0, "b*": 4, "C*": 4}, "sunlight_absorbed_by_an_opaque_piece_percent": 39, "daylight_through_a_10_nm_film_percent": 16, "width_of_hyperbolic_range_eV": 0.0, "absorption_of_a_small_sphere_in_water_um2_per_um3": {"400 to 700 nm": 13, "700 to 1350 nm": 3.4}, "mean_interband_ε2_from_800_to_2500_nm": 38}, "structure": {"cell": {"a": 3.64, "c": 10.784}, "sites": [["Sc", "2g", 0, 0, 0.3283], ["Ni", "1c", 0.5, 0.5, 0], ["Ni", "2e", 0, 0.5, 0.5], ["Ni", "2h", 0.5, 0.5, 0.3274], ["Ni", "4i", 0, 0.5, 0.1546], ["Al", "1a", 0, 0, 0]], "relaxed_in": "r²SCAN", "starting_structure": "a calculated one from the Alexandria database"}, "ground_state": {"method": "r²SCAN", "program": "dft", "energy_above_hull_meV_per_atom": 25, "magnetic_order": "ferromagnetic"}, "notes_on_the_results": {"notes": ["The free electrons' plasma energy is 3.26 eV (3.4 across c and 2.9 along c). The plasmon is given for light polarised across c, where the crystal conducts best. That polarisation's ε₁ first rises through zero at 0.56 eV, but with an ε₂ of 43 that is too damped to count as a plasmon. The lowest zero that is sharp, or has little loss, is the plasmon at 13.61 eV.", "For light polarised across c, the ε₂ of the transitions between bands is already over 1 at 0.3 eV, the lowest energy that is looked at, so no onset is given. A clear window, in which it stays under 1 just above the plasmon, is looked for only where the plasmon lies under 5 eV.", "The absorption of a small sphere of it in water has no strong, clear peak between 0.5 and 5 eV, but rises to 60 μm² per μm³ by 5 eV. The sphere's plasmon needs ε₁ near −3.5 and a small ε₂.", "From 0.40 eV to 0.55 eV, ε₁ is negative for one polarisation and positive for another. But to count as hyperbolic it has to be larger in size than ε₂ in both, and no such range is 0.05 eV wide. Within that stretch it comes nearest at 0.49 eV, where ε is −8.2 + 47i across c and 5.2 + 75i along c.", "The remaining notes are on the crystal's structure and ground state.", "DFT often gives a metal weak moments that the real one lacks, so this one's may not be real."]}, "run_times": {"this_property": ["r²SCAN single point with independent-particle optics (12 atoms, 588 k-points, 147-point k-mesh for the optics, 199 bands, k·p interpolation between the k-points, spin-polarised): 76 s on 16 vCPUs (AMD EPYC)."]}}